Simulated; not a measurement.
{"formula": "Ti3Ni5P4", "space_group": "Pm", "property": "optical response and colour of a metal", "method": {"name": "r²SCAN", "program": "dft", "known_error": "In our tests on 21 metals, its reflectance near 633 nm missed the measured one by 4 percentage points in the median, but by 19 to 28 in copper, TiN and AuAl₂, and in an earlier test by 38 in VN."}, "notes": ["The spectrum is that of independent particles, without local fields or spin–orbit coupling. The free electrons' damping isn't calculated, but taken as 0.1 eV. The transitions between bands are smeared by 0.1 eV, and their lifetimes, which would smooth peaks and dips, are left out.", "A reflectance is a flat surface's at normal incidence, and the colour is that of its mirror reflection in daylight. They and ε are means over polarisations. The film is free-standing and has that mean ε, and the sunlight is AM1.5G. The sphere is far smaller than the wavelength, and a value for a range is a mean over photon energy.", "The lowest plasmon is taken as the first energy at which ε₁ rises through zero with an ε₂ under 2, or under 5 if that zero is sharp. The strongest peak of energy loss can lie far higher. Over 8 eV ε₁ often grazes zero, so the plasmon can be many eV wide, and another zero could have counted. Its energy hasn't been tested against measurement."], "values": {"unscreened_plasma_energy_of_free_electrons_eV": 1.61, "least_unscreened_plasma_energy_over_polarisations_eV": 1.48, "polarisation_of_plasmon_and_onset": "in the direction in which the crystal conducts best", "lowest_plasmon_eV": 21.03, "interband_onset_eV": null, "reflectance_percent": {"450 nm": 46, "550 nm": 50, "633 nm": 49, "650 nm": 49}, "permittivity_at_633_nm": {"ε1": 6.6, "ε2": 20}, "interband_ε2": {"0.5 eV": 63, "0.75 eV": 44, "1 eV": 33, "1.25 eV": 27, "1.5 eV": 24, "2 eV": 20, "3 eV": 15, "5 eV": 8.9}, "colour_CIELAB": {"L*": 76, "a*": -1, "b*": 3, "C*": 3}, "sunlight_absorbed_by_an_opaque_piece_percent": 47, "daylight_through_a_10_nm_film_percent": 24, "width_of_hyperbolic_range_eV": 0.0, "absorption_of_a_small_sphere_in_water_um2_per_um3": {"400 to 700 nm": 13, "700 to 1350 nm": 5.1}, "mean_interband_ε2_from_800_to_2500_nm": 36}, "structure": {"cell": {"a": 5.93, "b": 3.555, "c": 6.832, "beta": 90.46}, "sites": [["Ti", "1a", 0, 0, 0], ["Ti", "1a", 0.4967, 0, 0.8492], ["Ti", "1b", 0.5506, 0.5, 0.4936], ["Ni", "1a", 0.3872, 0, 0.2373], ["Ni", "1a", 0.8833, 0, 0.6057], ["Ni", "1b", 0.0561, 0.5, 0.3321], ["Ni", "1b", 0.1683, 0.5, 0.7309], ["Ni", "1b", 0.6703, 0.5, 0.1151], ["P", "1a", 0.2544, 0, 0.5429], ["P", "1a", 0.7742, 0, 0.2959], ["P", "1b", 0.2888, 0.5, 0.0545], ["P", "1b", 0.7911, 0.5, 0.801]], "relaxed_in": "r²SCAN", "starting_structure": "a guess, made by putting other elements into another crystal's structure, and relaxing or resizing it with learned potentials"}, "ground_state": {"method": "r²SCAN", "program": "dft", "energy_above_hull_meV_per_atom": 9, "magnetic_order": "none"}, "notes_on_the_results": {"notes": ["The free electrons' plasma energy is 1.61 eV (1.8 at 33° from a, 1.6 along b and 1.5 at 33° from c). The plasmon is given for light polarised in the direction in which the crystal conducts best. That polarisation's ε₁ first rises through zero at 0.11 eV, but with an ε₂ of 221 that is too damped to count as a plasmon. The lowest zero that is sharp, or has little loss, is the plasmon at 21.03 eV.", "For light polarised in the direction in which the crystal conducts best, the ε₂ of the transitions between bands is already over 1 at 0.3 eV, the lowest energy that is looked at, so no onset is given. A clear window, in which it stays under 1 just above the plasmon, is looked for only where the plasmon lies under 5 eV.", "At 633 nm, depending on the polarisation, the reflectance runs from 46 to 51%, a contrast of 5 points.", "The absorption of a small sphere of it in water has no strong, clear peak between 0.5 and 5 eV, but rises to 42 μm² per μm³ by 5 eV. The sphere's plasmon needs ε₁ near −3.5 and a small ε₂.", "From 5.91 eV to 6.77 eV, ε₁ is negative for one polarisation and positive for another, and that is the widest of several such stretches. But to count as hyperbolic it has to be larger in size than ε₂ in both, and no such range is 0.05 eV wide. Within that stretch it comes nearest at 6.60 eV, where ε is −0.49 + 7.6i at 5° from c and 1.4 + 7.1i along b."]}, "run_times": {"this_property": ["r²SCAN single point with independent-particle optics (12 atoms, 420 k-points, 210-point k-mesh for the optics, 161 bands, k·p interpolation between the k-points): 64 s on 16 vCPUs (AMD EPYC)."]}}